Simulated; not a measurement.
{"formula": "Rb2Cd3ScF12", "space_group": "R-3m", "property": "orbital make-up of the electronic states", "method": {"name": "r²SCAN, with Löwdin's projections of the states", "program": "our DFT code", "known_error": "In our tests on 61 crystals, our DFT code and VASP agreed within 0.05 eV on a centre and 1 point on a share nine times in ten, but another choice of orbitals often changes a share by 10 to 60% of itself, and typically moves a centre by 0.1 eV, or by 0.3 for an early metal's d and 0.7 for a metal's p."}, "notes": ["Our DFT code projects the states on free atoms' orbitals, made orthogonal by Löwdin's method, and our own script averages over energy, so counts and shares are approximate.", "A shell's centre is the mean energy of the middle 80% of its filled states, over all its element's atoms, and its marks are the means around their 10% and 90% points. Its count includes its share of the bonds, so a formally empty shell has one too.", "What a shell has below the lowest energy that is counted, as in the 2s bands of N, O and F, is left out, so its count can be short.", "In our tests against measurement (in arXiv:1505.05245 and arXiv:2007.11150), r²SCAN put the d states of Zn and Cd 1.6 to 3.2 eV too high.", "Energies are from the Fermi level, and states are counted down to −12 eV, or −17 for Rb 4p and Cd 4d. A shell may have gaps between its marks, so its centre is a mean and needn't be a level. Weight in a distant band can pull a mark far out, and the centre too.", "Densities of states are of both spins, and are converged to about 5%, except beside narrow peaks and in dips. Those at the Fermi level are averaged over about 0.1 eV, so beside a steep edge they take in its tail.", "The empty d shell of Rb isn't projected on, though those of Ca, Sr and Ba are. So the other atoms' figures take in part of that weight, and can read up to about a fifth higher than they would beside one of those three.", "The rest of the states lies in shells that aren't named, such as most elements' outer s, or in no orbital, as between the atoms. Most metals' empty p shells aren't projected on, so their neighbours' counts and shares take in part of that weight.", "The d shell of Sc is wide enough to take in part of the neighbours' states, so its weight in the filled states and at the Fermi level can be too high.", "These states are calculated without spin–orbit coupling, which would split Rb 4p.", "The remaining notes are on the crystal's structure and ground state.", "r²SCAN can give a metal moments that are too large, or that the real one lacks, and can choose the wrong order."], "caution": "The crystal's structure or ground state is in some doubt; see the notes after the results.", "values": {"filled_shells": {"Rb 4p": {"electrons_per_atom": 6.0, "centre_eV": -8.06, "lower_mark_eV": -8.1, "upper_mark_eV": -8.0}, "Cd 4d": {"electrons_per_atom": 9.9, "centre_eV": -5.02, "lower_mark_eV": -5.8, "upper_mark_eV": -2.2}, "Sc 3d": {"electrons_per_atom": 1.0, "centre_eV": -2.29, "lower_mark_eV": -3.6, "upper_mark_eV": -1.4}, "F 2p": {"electrons_per_atom": 5.7, "centre_eV": -1.74, "lower_mark_eV": -3.8, "upper_mark_eV": -0.7}}, "states_at_the_fermi_level_per_eV_per_atom": 0.13, "mean_states_per_eV_per_atom_in_ranges_from_the_fermi_level": {"−1.5 to 0 eV": 1.29, "−0.3 to 0 eV": 0.48, "0 to 0.3 eV": 0.13, "0 to 1.5 eV": 0.037}, "shares_at_the_fermi_level_percent": {"F 2p": 76, "Cd 4d": 23, "the rest": 1}, "states_at_the_fermi_level_per_eV_per_atom_of_its_element": {"Cd 4d": 0.18, "Sc 3d": 0.005, "F 2p": 0.15}}, "structure": {"cell": {"a": 7.73, "c": 19.563}, "sites": [["Rb", "6c", 0, 0, 0.3891], ["Cd", "9d", 0.5, 0, 0.5], ["Sc", "3a", 0, 0, 0], ["F", "18h", 0.1245, 0.8755, 0.9426], ["F", "18h", 0.1397, 0.8603, 0.1963]], "relaxed_in": "r²SCAN", "starting_structure": "a calculated one from the Alexandria database"}, "ground_state": {"method": "r²SCAN", "program": "our DFT code", "energy_above_hull_meV_per_atom": 78, "magnetic_order": "ferromagnetic", "kind_of_order_is_decided_in_this_method": false}, "notes_on_the_results": {"notes": ["Within 1.5 eV of the Fermi level the density of states, per eV and atom and averaged over about 0.1 eV, is highest (2.53) at −1.40 eV. It stays above half of that from −1.83 to −1.02 eV, which reaches beyond those 1.5 eV. Within 1.5 eV of the Fermi level it is lowest (0.000) at the upper end of that range.", "The remaining notes are on the crystal's structure and ground state.", "The magnetic order is undecided, since a rougher run with opposed spins, which are slight within the atomic spheres, ended near or below parallel spins and wasn't followed up.", "The crystal's carriers and moments are those of holes in its anions' p bands. A functional without exact exchange spreads such holes too far, and so can a hybrid on the same symmetric structure. A real crystal would probably trap them, on single anions or in bonds between two, and not be a magnetic metal."]}, "run_times": {"this_property": ["Our DFT code, r²SCAN single point with density of states (18 atoms, 6×6×6 k-mesh, 11×11×11 k-mesh for the density of states, spin-polarised): 83 s on 16 vCPUs (Intel Xeon)."]}}